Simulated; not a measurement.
{"formula": "La5GeSi2", "space_group": "I4/mcm", "property": "electric field gradients and quadrupole couplings", "method": {"name": "r²SCAN", "program": "dft", "known_error": "In our tests on 74 crystals, none a known magnet or with a U, 83 quadrupole couplings lay typically 10% from the measured ones, but small ones can be far off, and in four salts with nearly degenerate d orbitals Fe's Mössbauer splittings were mostly 1.6 to 3 times too large."}, "notes": ["The gradients are for atoms at rest. Vzz is the tensor's principal value of largest size. A coupling is the size of eQVzz/h, for the isotope's tabulated quadrupole moment Q (Stone, IAEA, INDC(NDS)-0833, 2021). A site's number counts its element's sites in the structure's order.", "The gradients are those of the magnetic state, whose order, uneven filling of the orbitals or slight distortion can give a site a gradient or an asymmetry that the structure's symmetry forbids. Where it makes a site's atoms differ, the largest is given. An NQR line leaves out the hyperfine field of that order, which would split it.", "The remaining notes are on the crystal's structure and ground state.", "r²SCAN can give a metal moments that are too large, or that the real one lacks, and can choose the wrong order."], "caution": "Some of these results are doubtful; see the notes after them.", "values": {"sites": {"La1": {"Vzz_1e21_V_per_m2": 11.5, "asymmetry": 0.0, "Vzz_axis": "along c (towards a neighbouring Ge)", "isotope": "139La", "quadrupole_coupling_size_MHz": 57.5, "highest_NQR_line_MHz": 12.3}, "La2": {"Vzz_1e21_V_per_m2": 11.3, "asymmetry": 0.22, "Vzz_axis": "at 41° to its shortest bond (to Si)", "isotope": "139La", "quadrupole_coupling_size_MHz": 56.5, "highest_NQR_line_MHz": 12.0}, "Ge": {"Vzz_1e21_V_per_m2": 0.25, "asymmetry": 0.0, "isotope": "73Ge", "quadrupole_coupling_size_MHz": 1.2, "highest_NQR_line_MHz": 0.2}, "Si": {"Vzz_1e21_V_per_m2": 2.88, "asymmetry": 0.4}}}, "structure": {"cell": {"a": 8.045, "c": 14.108}, "sites": [["La", "4c", 0, 0, 0], ["La", "16l", 0.1784, 0.6784, 0.1463], ["Ge", "4a", 0, 0, 0.25], ["Si", "8h", 0.3885, 0.8885, 0]], "relaxed_in": "r²SCAN", "starting_structure": "a calculated one from the Alexandria database"}, "ground_state": {"method": "r²SCAN", "program": "dft", "energy_above_hull_meV_per_atom": 3, "magnetic_order": "ferromagnetic"}, "notes_on_the_results": {"notes": ["At Ge and Si, a coarser mesh of k-points may change the gradient by up to a quarter, or by 0.04 × 10²¹ V/m² where it is small."]}, "run_times": {"this_property": ["r²SCAN single point with electric field gradients, 2 runs (16 atoms, spin-polarised): 40 s (200 k-points) and 86 s (432 k-points) on 16 vCPUs (AMD EPYC)."]}}